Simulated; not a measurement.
{"formula": "Sr4Bi2S", "space_group": "I4/mmm", "property": "relaxed structure and formation energy", "method": {"name": "r²SCAN+rVV10", "program": "our DFT code"}, "notes": ["A learned potential took the relaxation's first steps, and DFT finished it. No distortion of lower symmetry was looked for, except any that an order of spins or orbitals brings, so the crystal may be unstable against one.", "The values with spin–orbit coupling rest on a further run, with no atom moved. All the others leave it out. In our tests on six compounds, our DFT code and VASP differed by 0.01 eV per atom on average in the coupling's effect on the formation energy.", "The hull is built from a list of measured and predicted phases of these elements, in the same method. Most of those were relaxed by a learned potential and then loosely by DFT, which in a few left the potential's cell as it was.", "Without spin–orbit coupling, which lowers free atoms of Tl, Pb, Bi and Po, the cohesive energy is too high.", "A label such as Sr1 counts that element's sites, in the structure's order.", "The formation energy is relative to fcc Sr (ferromagnetic in r²SCAN+rVV10, unlike the real metal; the moments lower that metal by about 8 meV per Sr atom), rhombohedral Bi and orthorhombic S₈.", "Our list of phases has no other structure of this formula, so none was compared.", "Its two gaps alone don't show whether spin–orbit coupling has inverted the bands.", "Without spin–orbit coupling, the gap in r²SCAN+rVV10 of a compound of Pb, Bi or Po can be far wider than the real one, as it is in PbTe and Bi₂Te₃.", "With spin–orbit coupling a gap in r²SCAN+rVV10 is usually too narrow, unless the bands are inverted, so it needn't be nearer the real one than the gap without."], "values": {"formation_energy_eV_per_atom": -1.431, "energy_above_hull_meV_per_atom": 77, "cohesive_energy_eV_per_atom": 3.71, "band_gap_eV": 0.86, "gap_is_direct": true, "least_direct_gap_eV": 0.86, "density_g_per_cm3": 5.07, "volume_Å3_per_atom": 37.42, "magnetic_order": "none", "formation_energy_with_spin_orbit_eV_per_atom": -1.412, "band_gap_with_spin_orbit_eV": 0.46, "least_direct_gap_with_spin_orbit_eV": 0.46, "dimensions_of_bonding": 3, "is_polar": false, "nearest_neighbours_Å": {"Sr–S": 2.74, "Sr–Bi": 3.33}, "neighbours": {"Sr1": "2 S at 2.74 Å (180° apart) and 4 Bi at 3.60 Å", "Sr2": "1 S at 3.07 Å and 5 Bi (1 at 3.33 and 4 at 3.94 Å)", "Bi": "9 Sr (1 at 3.33, 4 at 3.60 and 4 at 3.94 Å)", "S": "6 Sr (4 at 2.74 and 2 at 3.07 Å) [SSr₆ octahedron, uneven bonds]"}, "shortest_distances_of_other_pairs_Å": {"Sr–Sr": 3.87}, "lowest_mixture_of_other_formulas": [{"formula": "Sr3Bi2", "space_group": "R-3", "share_of_atoms": 0.714, "formation_energy_eV_per_atom": -1.116, "structure_is_by_analogy": true}, {"formula": "SrS", "space_group": "Fm-3m", "share_of_atoms": 0.286, "formation_energy_eV_per_atom": -2.489, "structure_is_from": "the Materials Project"}], "energy_above_that_mixture_meV_per_atom": 77}, "structure": {"cell": {"a": 5.476, "c": 17.468}, "sites": [["Sr", "4c", 0, 0.5, 0], ["Sr", "4e", 0, 0, 0.1757], ["Bi", "4e", 0, 0, 0.3661], ["S", "2a", 0, 0, 0]], "relaxed_in": "r²SCAN+rVV10", "before_relaxation": {"source": "a calculated one from the Open Quantum Materials Database", "space_group": "I4/mmm", "cell": {"a": 5.514, "c": 17.626}, "sites": [["Sr", "4c", 0, 0.5, 0], ["Sr", "4e", 0, 0, 0.1755], ["Bi", "4e", 0, 0, 0.3653], ["S", "2a", 0, 0, 0]]}}, "notes_on_the_results": {"notes": ["No moments survive from a start with parallel spins.", "The band gap is direct, at Γ."], "on_the_method": {"known_error": "On compounds with a large volume per atom in our tests, it missed measured formation enthalpies by 0.06 eV per atom and volumes by 1.7% on average. Its competing phases and elements may have used any of our builds. Put on one zero, their energies agreed within 0.13 meV per atom in nine of ten, but about one magnetic run in fifty ended in another state."}}, "run_times": {"relaxation_and_ground_state": ["The learned potential PET-MAD, first guess at the structure, which DFT may not use (7 atoms): 10 s on 4 vCPUs (AMD EPYC).", "Our DFT code, r²SCAN+rVV10 single point, 2 runs (7 atoms): 7 s (75 k-points) and 8 s (32 k-points, spin-polarised) on 4 vCPUs (AMD EPYC).", "Our DFT code, r²SCAN+rVV10 relaxation (7 atoms, 64 k-points, 6 steps): 13 s on 4 vCPUs (AMD EPYC).", "Our DFT code, r²SCAN+rVV10 relaxation (7 atoms, 147 k-points, 2 steps): 6 s on 16 vCPUs (AMD EPYC).", "Our DFT code, r²SCAN+rVV10 single point with band energies, 2 runs (7 atoms, 100 k-points): 6 s (bands at 3 k-points) and 15 s (bands at 54 k-points) on 4 vCPUs (AMD EPYC).", "Our DFT code, r²SCAN+rVV10+SOC single point with band energies, 2 runs (7 atoms, 75 k-points): 7 s (bands at 8 k-points) and 10 s (with a search for the band edges over many further k-points) on 16 vCPUs (AMD EPYC).", "Together these used 10 vCPU-minutes."]}}